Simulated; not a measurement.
{"formula": "URu2Rh", "space_group": "P4/mmm", "property": "Mössbauer parameters", "of": {"nucleus": "99Ru"}, "method": {"name": "r²SCAN", "program": "dft", "known_error": "In our tests its isomer shifts missed 11 measured ones by 0.06 mm/s on average, of a range of 1.9."}, "notes": ["The parameters are for atoms at rest. Velocities are for the γ ray of 89.4 keV. The coupling is eQVzz, for the excited level's tabulated quadrupole moment Q of +231 mb (Stone, IAEA, INDC(NDS)-0833, 2021).", "The isomer shift is against Ru metal, from the density at the nucleus by a straight line that is fitted to the measured shifts of 11 sites. Four of those are complex ions, which we calculated in salts of our own choice. We haven't compared this nucleus's calculated couplings with measured ones.", "Spin–orbit coupling is left out, which can move the gradients at and beside U. In our tests it moved some heavy elements' by next to nothing, and Bi's in Bi₂Se₃ by over half.", "The remaining notes are on the crystal's structure and ground state.", "DFT can miss strong correlation in the 5f bands of uranium, so the real states at the Fermi level may be quite different."], "values": {"sites": {"Ru": {"isomer_shift_mm_per_s": -0.03, "quadrupole_coupling_mm_per_s": -0.66, "Vzz_1e21_V_per_m2": -8.51, "asymmetry": 0.1, "Vzz_axis": "at right angles to c"}}}, "structure": {"cell": {"a": 4.008, "c": 3.898}, "sites": [["U", "1a", 0, 0, 0], ["Ru", "2e", 0, 0.5, 0.5], ["Rh", "1c", 0.5, 0.5, 0]], "relaxed_in": "r²SCAN", "starting_structure": "a calculated one from the Materials Project"}, "ground_state": {"method": "r²SCAN", "program": "dft", "energy_above_hull_meV_per_atom": 0, "magnetic_order": "none"}, "notes_on_the_results": {"notes": ["By Löwdin's projections, Ru's d orbitals hold 7.18 electrons, and dxy + dx²−y² − (dxz + dyz)/2 − dz² is +0.02, with z along the axis of Vzz. These counts move charge from anions to cations, so they compare only between sites with like neighbours, and to about 0.03 electron. A positive imbalance makes Vzz more positive, but uneven p orbitals, which aren't counted, often outweigh it."]}, "run_times": {"this_property": ["r²SCAN single point with electric field gradients (4 atoms, 15,680 k-points): 43 s on 16 vCPUs (AMD EPYC).", "r²SCAN single point with electric field gradients (4 atoms, 6,000 k-points): 40 s on 4 vCPUs (AMD EPYC).", "r²SCAN single point (4 atoms, 3,380 k-points): 35 s on 4 vCPUs (AMD EPYC).", "Together these used 16 vCPU-minutes."]}}